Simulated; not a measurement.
{"formula": "Fe2(C2O4)(HPO4)2·2H2O", "space_group": "P-1", "property": "one free layer's structure and bands, and the energy to peel it off the crystal", "method": {"name": "r²SCAN+U+rVV10 (U = 2.5 eV on Fe), with HSE06 for the gap that is marked so", "program": "dft", "known_error": "Layers with moments or a Hubbard U are all but untested against measurement, and in our tests of r²SCAN+rVV10 on others its exfoliation energies lay within the wide scatter of measurements for three crystals and 35% under the one measurement for a fourth, the gaps of 11 monolayers were on average a fifth narrower than tunnelling spectra give on a substrate (which itself narrows them), and the ionisation energies of three dichalcogenides were within 0.15 eV of the usual values on a substrate, so that with the narrow gaps their affinities came out 0.4 to 0.6 eV too large, while wide-gap BN's ionisation energy was 1.5 eV too small. Those tests were all without HSE06."}, "notes": ["Energies are for each Å² that the layer has in the crystal.", "The layers touch through hydrogen atoms and may be held by hydrogen bonds, which hold none of the crystals in our tests.", "Here k is in the reciprocal vectors of the layer's cell.", "The layer's gap and levels depend on the Hubbard U, and on the program: in our tests on three such layers, two programs' gaps differed by 0.03 to 0.5 eV.", "The layer's values leave out spin–orbit coupling.", "The free layer keeps the order of spins that it has within the crystal, and no other was tried.", "The shortest contact between the crystal's layers is H–O.", "The layer was relaxed with about 14 Å of vacuum between its images, keeping its symmetry, and wasn't tested for distortions or unstable vibrations. Its cell is converged to about 0.3% by its stress, with any steps made between relaxations in fixed cells.", "The space group and the ground state are the bulk crystal's, as are the sizes of the errors in the later notes, though their warnings about the method hold for the layer too.", "The remaining notes are on the crystal's structure and ground state.", "In our tests on oxides, the gap in r²SCAN with a U missed measured ones by 0.5 eV on average, and was about as often too wide as too narrow.", "r²SCAN+U+rVV10 can choose the wrong magnetic order, or give one to a crystal that really has none."], "caution": "Some of these results are doubtful; see the notes after them.", "structure": {"free_layer": {"layer_group_in_its_standard_setting": "p-1", "cell": {"a": 4.888, "b": 9.348, "gamma": 97.77}, "columns": ["element", "x", "y", "height_Å", "moment_within_its_sphere_μB"], "atoms": [["Fe", 0.7538, 0.7175, -0.378, 3.96], ["Fe", 0.2462, 0.2825, 0.378, -3.96], ["H", 0.4385, 0.3444, -2.567, 0.0], ["H", 0.6521, 0.8828, -2.503, 0.0], ["H", 0.3752, 0.8226, -1.781, 0.0], ["H", 0.6248, 0.1774, 1.781, 0.0], ["H", 0.3479, 0.1172, 2.503, 0.0], ["H", 0.5615, 0.6556, 2.567, 0.0], ["C", 0.1145, 0.9879, -0.494, 0.0], ["C", 0.8855, 0.0121, 0.494, 0.0], ["P", 0.7933, 0.4005, -1.333, 0.0], ["P", 0.2067, 0.5995, 1.333, 0.0], ["O", 0.6347, 0.338, -2.63, 0.0], ["O", 0.5588, 0.7995, -2.047, 0.03], ["O", 0.8589, 0.5643, -1.452, 0.09], ["O", 0.0582, 0.3302, -1.283, -0.08], ["O", 0.0863, 0.8657, -1.06, 0.04], ["O", 0.3053, 0.088, -0.665, -0.04], ["O", 0.6116, 0.3593, -0.116, -0.1], ["O", 0.3884, 0.6407, 0.116, 0.1], ["O", 0.6947, 0.912, 0.665, 0.04], ["O", 0.9137, 0.1343, 1.06, -0.04], ["O", 0.9418, 0.6698, 1.283, 0.08], ["O", 0.1411, 0.4357, 1.452, -0.09], ["O", 0.4412, 0.2005, 2.047, -0.03], ["O", 0.3653, 0.662, 2.63, 0.0]], "relaxed_in": "r²SCAN+U+rVV10 (U = 2.5 eV on Fe)"}, "bulk_crystal": {"cell": {"a": 4.989, "b": 7.555, "c": 7.571, "alpha": 96.14, "beta": 101.17, "gamma": 107.08}, "sites": [["Fe", "2i", 0.0369, 0.256, 0.2974], ["H", "2i", 0.2521, 0.0823, 0.607], ["H", "2i", 0.253, 0.4009, 0.9787], ["H", "2i", 0.4534, 0.9617, 0.671], ["C", "2i", 0.1251, 0.9735, 0.0533], ["P", "2i", 0.3564, 0.4553, 0.712], ["O", "2i", 0.2039, 0.8529, 0.9715], ["O", "2i", 0.2121, 0.6018, 0.6718], ["O", "2i", 0.2293, 0.0584, 0.2161], ["O", "2i", 0.229, 0.3375, 0.8521], ["O", "2i", 0.2529, 0.9545, 0.6183], ["O", "2i", 0.2973, 0.3077, 0.5418], ["O", "2i", 0.3174, 0.4509, 0.2065]], "relaxed_in": "r²SCAN+U+rVV10 (U = 2.5 eV on Fe)", "starting_structure": "a measured one from the Crystallography Open Database"}}, "values": {"exfoliation_energy_meV_per_Å2": 32.2, "exfoliation_energy_meV_per_atom": 58, "exfoliation_energy_without_relaxing_the_layer_meV_per_Å2": 46.0, "layer_band_gap_eV": 2.96, "layer_gap_is_direct": null, "layer_least_direct_gap_eV": 3.01, "layer_least_direct_gap_at": "k = (0, 0.5)", "layer_band_gap_hse06_eV": 4.08, "layer_ionisation_energy_eV": 7.29, "layer_electron_affinity_eV": 4.33, "layer_magnetic_order": "antiferromagnetic", "layer_thickness_between_outermost_nuclei_Å": 5.26, "layer_strain_when_freed_percent": {"least": -2.0, "greatest": -1.6}, "layer_spacing_in_the_crystal_Å": 5.61, "shortest_contact_between_layers_Å": 1.67}, "ground_state": {"method": "r²SCAN+U+rVV10", "program": "dft", "energy_above_hull_meV_per_atom": 31, "magnetic_order": "antiferromagnetic"}, "notes_on_the_results": {"notes": ["The layer changes its shape when it's freed, with atoms moving by up to 1.2 Å.", "The layer's gap comes out indirect, with its valence top at k = (0, 0.5) and its conduction bottom at k = (0.5, 0), but by under 0.1 eV, too little for the method to settle.", "In HSE06, by the DFT code, at the same positions and without spin–orbit coupling, the layer's gap is 4.08 eV. The crystal's gap in HSE06 is 4.13 eV."]}, "run_times": {"this_property": ["r²SCAN+U+rVV10 single point, 16 runs (26 atoms, spin-polarised): from 15 s to 41 s (both of those: 75 k-points) on 16 vCPUs, summing to 7.2 min.", "r²SCAN+U+rVV10 relaxation in a fixed cell, 9 runs (26 atoms, spin-polarised): from 26 s (15 k-points, cell with vacuum, 5 steps) to 86 s (75 k-points, 12 steps) on 16 vCPUs (AMD EPYC), summing to 8.6 min.", "r²SCAN+U+rVV10 single point with band energies, 2 runs (26 atoms, 15 k-points, spin-polarised, cell with vacuum): 46 s (bands at 28 k-points) and 68 s (bands at 53 k-points) on 16 vCPUs (AMD EPYC).", "HSE06 single point with band energies (26 atoms, 6 k-points, bands at 3 k-points, spin-polarised, cell with vacuum): 61 s on 32 vCPUs (AMD EPYC).", "HSE06 single point with band energies (26 atoms, 32 k-points, bands at 2 k-points, spin-polarised): 86 s on 16 vCPUs (AMD EPYC).", "Together these used 5.6 vCPU-hours."]}}